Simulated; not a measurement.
{"step": "CHCHCC* → C2H2* + C2*", "face": "Mo(110)", "about": "Part of a network of reactions for the thermal atomic layer deposition of Mo on itself. The slab was cut from the crystal at rev-vdW-DF2's lattice (a = 3.149 Å), and is 6.7 Å thick, with its lowest 50% of atoms held. In rev-vdW-DF2's tests of this slab with Cl, CO and an adatom, a finer k-mesh than the energies' moved an energy of adsorption by up to 0.03 eV (1.5%), a wider cell (where the site was the same) by 0.02 eV (0.8%), and more held layers by 0.02 eV (0.9%), where the percentages are of those energies' mean size. ", "method": "Plane-wave PAW DFT in our DFT code. rev-vdW-DF2 made the structures and vibrations, from starts that learned potentials proposed, and r²SCAN+rVV10, optB88-vdW and RPBE are single points on those structures. optB88-vdW is close kin to rev-vdW-DF2, so their agreement shows little, and RPBE has no dispersion, so it binds large fragments too weakly. A star marks what is adsorbed. Each fragment is alone in its cell on a clean face, where a film that grows is crowded and rough. Energies are electronic, with no zero-point energy unless they say so. The slab is Mo64, with its lowest 32 atoms held, in a cell of 1.12 nm² by 22.5 Å, with a dipole correction. Its k-mesh is 2×2 shifted for structures and 3×3 for energies, which are extrapolated from a Gaussian smearing of 0.2 eV. Each energy had a search for lower electronic states. rev-vdW-DF2's also tested for a magnet, and the other methods have spin only where it found one. Wavenumbers are with the slab held still, so by the reduced mass the stretch of a bond to one of its atoms is too low, by up to about half where that atom is much the lighter. Reactants and products are each at their lowest found, and apart, from runs that aren't among those timed here. Atoms count as bonded within 1.22 times the sum of their covalent radii plus 0.1 Å, and hollows of different stacking aren't told apart.", "search": "The learned potential PET-MAD began 18 scans and 40 guesses with the bonds half made, and refined the lowest, which it also tried at 24 other places. Another learned potential climbed from 32 copies of the lowest tops. DFT tried 1 of the lowest paths, and a lower one may exist. Moves between sites and conformers are taken to be faster than the step. One calculator jumped between all these structures, which is the likely cause of any warning on its trajectory's energy.", "known_errors": ["Against 15 barriers of small molecules on Ru, Rh, Ir and NiAl, derived from measurements (three are those of functionals that match molecular beams, one of them RPBE), the mean absolute error was 0.41 eV (46% of the mean size) in rev-vdW-DF2, 0.50 (55%) in r²SCAN+rVV10, 0.35 (39%) in optB88-vdW and 0.16 (18%) in RPBE. On average rev-vdW-DF2 put the 7 from the gas 0.56 eV (77%) too low, the 5 splittings on the surface 0.29 eV (31%) too low and the 3 recombinations 0.28 eV (22%) too high. In rev-vdW-DF2, 29 differences between them of over 0.2 eV (0.87 on average) were 58% off, and 86% had the right sign. So rev-vdW-DF2 missed our pass mark (0.2 eV and 25%, with differences under 50% off and 85% right in sign). RPBE met it. Trends between faces are barely tested. No measured case had a halogen, a precursor or a large ligand, or was on Mo or a silicide.", "A random 162 steps were searched again on PET-MAD alone, about three times as hard and from another seed. In rev-vdW-DF2 its top was over 0.1 eV lower (about 14% of a typical barrier) in 24, and that much higher in 11. Only 10 of the lower ones were converged saddles that lead to the products, and those were at most 0.5 eV lower.", "As a test of the program alone, VASP made r²SCAN+rVV10 single points on the same structures for 1099 steps of smaller fragments without spin. Its barriers differed from our DFT code's by a mean 0.004 eV (0.6% of their mean size), and by at most 0.03."], "outcome": "The top is a saddle that was converged on DFT's forces, with a negative curvature along its mode. DFT relaxations from its two sides gave the structures before and after it. Those could stop at 0.05 eV/Å, so either may be a shelf and no true minimum.", "top_above_the_reactants_eV": {"rev-vdW-DF2": 0.26, "r²SCAN+rVV10": 0.23, "optB88-vdW": 0.3, "RPBE": 0.31, "range": "0.08 eV, 29% of their mean size (0.07 eV without RPBE)"}, "reaction_energy_eV": {"rev-vdW-DF2": -1.1, "r²SCAN+rVV10": -1.25, "optB88-vdW": -1.1, "RPBE": -1.1, "range": "0.15 eV, 13% of their mean size (0.15 eV without RPBE)", "signs": "agree"}, "rates": {"about": "By transition-state theory, at kT/h over the highest in free energy of the top and the two sides, with no tunnelling, diffusion or count of equivalent paths. Where two fragments meet, a constant is per site, and is to be multiplied by both coverages. The adsorbate's atoms vibrate harmonically on a rigid slab, with imaginary modes and those under 50 cm⁻¹ raised to that, which understates the entropy of what is loosely bound.", "°C": [200, 300, 400], "forward": {"rev-vdW-DF2_zero_point_change_to_the_top_eV": -0.04, "rev-vdW-DF2_prefactor_over_the_top_at_300_°C_per_s": "5.5e+12", "log10_rate_constant_per_s": {"rev-vdW-DF2": [10.3, 10.8, 11.1], "r²SCAN+rVV10": [10.7, 11.1, 11.4], "optB88-vdW": [9.9, 10.4, 10.8], "RPBE": [9.8, 10.3, 10.7], "range": [0.9, 0.8, 0.7], "range_without_RPBE": [0.8, 0.7, 0.6]}}, "backward": {"rev-vdW-DF2_zero_point_change_to_the_top_eV": -0.01, "rev-vdW-DF2_prefactor_over_the_top_at_300_°C_per_s": "6.9e+12", "log10_rate_constant_per_s": {"rev-vdW-DF2": [-1.5, 1.0, 2.8], "r²SCAN+rVV10": [-2.8, -0.1, 1.9], "optB88-vdW": [-2.0, 0.6, 2.5], "RPBE": [-2.1, 0.5, 2.4], "range": [1.3, 1.1, 0.9], "range_without_RPBE": [1.3, 1.1, 0.9]}}}, "in_rev-vdW-DF2": {"apart": {"CHCHCC*": "C to 3 Mo (×3); C to 1 Mo", "C2H2*": "C to 3 Mo (×2)", "C2*": "C to 3 Mo (×2)"}, "along_the_path": {"before": {"eV_against_the_top_on_the_structures_mesh": -0.21, "parting_C2–C3_Å": 1.48, "bonded": "C to 3 Mo (×4)"}, "top": {"eV_against_the_top_on_the_structures_mesh": 0.0, "parting_C2–C3_Å": 1.81, "bonded": "C to 3 Mo (×4)"}, "after": {"eV_against_the_top_on_the_structures_mesh": -0.3, "parting_C2–C3_Å": 2.42, "bonded": "C to 3 Mo (×4)"}}, "at_the_top": {"bonds_to_the_slab_Å": {"C1–Mo(s)": [2.05, 2.2, 2.22], "C2–Mo(s)": [2.13, 2.21, 2.28], "C3–Mo(s)": [2.24, 2.38, 2.4], "C5–Mo(s)": [2.19, 2.22, 2.28]}, "own_bonds_Å": {"C1–C2": 1.36, "C2–C3": 1.81, "C3–H4": 1.1, "C3–C5": 1.46, "C5–H6": 1.1}, "bader_charge_e": -2.23, "bader_charges_e": {"C1": -0.71, "C2": -0.6, "C3": -0.39, "H4": 0.09, "C5": -0.67, "H6": 0.06}, "work_function_eV": {"clean": 4.84, "with_it": 4.62}, "d_band_centre_of_the_bonded_atoms_when_clean_eV": -0.21, "largest_move_of_a_slab_atom_Å": 0.24, "wavenumbers_cm-1": "289i 297 325 373 415 425 444 465 505 561 740 829 997 1048 1152 1318 2940 3002", "structure_Å": "C1 0.00 0.00 1.38; C2 -1.11 0.78 1.46; C3 -0.89 2.57 1.71; H4 -0.47 2.49 2.72; C5 -2.04 3.47 1.56; H6 -2.49 3.80 2.51; Mo(s) -1.52 -0.86 0.03; Mo(s) 1.32 -0.91 0.10; Mo(s) 0.42 1.76 0.08; Mo(s) -2.54 1.72 0.19; Mo(s) -0.60 4.29 0.08; Mo(s) -3.36 4.32 0.04"}}, "run_times": ["a search for a fragment's poses with the learned potential PET-MAD (70 atoms): 122 s on 16 vCPUs (AMD EPYC).", "a search for a step's saddles with the learned potential PET-MAD (70 atoms): 702 s on 16 vCPUs (AMD EPYC).", "rev-vdW-DF2 search for a saddle and its ends in our DFT code, with the learned potential PET-MAD choosing the steps (70 atoms): 303 s on 16 vCPUs (AMD EPYC).", "rev-vdW-DF2 relaxation of a slab in our DFT code (64 atoms): 29 s on 16 vCPUs (AMD EPYC).", "rev-vdW-DF2 single point on a slab in our DFT code, with a search for lower electronic states, 3 runs (64 to 70 atoms): 19 to 348 s each on 16 vCPUs (AMD EPYC).", "r²SCAN+rVV10 single point on a slab in our DFT code, with a search for lower electronic states, 2 runs (64 to 70 atoms): 123 to 147 s each on 16 vCPUs (AMD EPYC).", "optB88-vdW single point on a slab in our DFT code, with a search for lower electronic states, 2 runs (64 to 70 atoms): 37 to 57 s each on 16 vCPUs (AMD EPYC).", "RPBE single point on a slab in our DFT code, with a search for lower electronic states, 2 runs (64 to 70 atoms): 32 to 56 s each on 16 vCPUs (AMD EPYC).", "searches for saddles and their ends with a learned potential, and not DFT (70 atoms): 26 s on one shared H100.", "rev-vdW-DF2 force constants of an adsorbate by finite differences in our DFT code (70 atoms): 647 s on 16 vCPUs (AMD EPYC)."]}